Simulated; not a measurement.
{"formula": "CaLaSe2", "space_group": "I4_1/amd", "property": "band gap", "method": {"name": "HSE06, without phonons or spin–orbit coupling", "program": "dft", "known_error": "In our tests HSE06 closed several narrow gaps, of up to 0.3 eV, and an optical one of 0.75 eV. A zero can also be false where the real crystal has a lower symmetry."}, "notes": ["The calculation keeps the crystal's symmetry, so it could miss a gap that needs orbitals or charges to order, or atoms to pair."], "structure": {"origin_choice": 2, "cell": {"a": 6.007, "c": 11.979}, "sites": [["Ca", "4a", 0, 0.75, 0.125], ["La", "4b", 0, 0.25, 0.375], ["Se", "8e", 0, 0.25, 0.1191]], "relaxed_in": "r²SCAN+rVV10", "starting_structure": "a calculated one from the Alexandria database"}, "values": {"band_gap_eV": 0.0}, "ground_state": {"method": "r²SCAN+rVV10", "program": "dft", "energy_above_hull_meV_per_atom": 53, "band_gap_eV": 0.0, "magnetic_order": "none"}, "run_times": {"this_property": ["HSE06 single point with band energies (8 atoms, 75 k-points, bands at 5 k-points): 15 s on 16 vCPUs (AMD EPYC)."]}}